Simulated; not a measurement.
{"material": "amorphous SiO₂/largely crystalline HfO₂ with an oxide layer of 50% Li and 50% Mg", "family": "dipole layers between amorphous silica and largely crystalline hafnia", "design": {"dopant": "Li", "codopant": "Mg", "share": 50}, "added_cations_1e14_per_cm2": {"Li": 3.63, "Mg": 3.63}, "method": "Learned potentials made this structure. NEP89 quenched the two films, and PET-MAD relaxed them, and then, with every mass set to 25 u, melted the middle of the stack at 5000 K, held it at 3200 K for 4.5 ps, cooled it to 1400 K in 9 ps and then to 100 K, and relaxed it. r²SCAN at 500 eV (PAW, Γ point, dipole correction) then relaxed it for up to 12 steps, towards 0.12 eV/Å. Atoms tagged 0 stayed where the potentials put them, and those tagged 2 moved as one body. The undoped stacks' and crystalline oxides' values were calculated beforehand in the DFT code, with the same PAW files. A threshold shift is the vacuum step of a blank, which is the same stack with a layer of HfO₂, less this stack's.", "check_against_measurements": "This method missed its check: for six elements, differences between mean shifts were 0.32 V off, where 0.25 was allowed and predicting no change gives 0.44. That supports a large change's direction, and not its size. The other quantities are unchecked. No measured shift was compared for Li.", "limits": "There is no silicon channel, gate metal or fixed charge, and the layer was put at the interface by hand. The potentials have no explicit long-range electrostatics. PET-MAD's energies favour large dipoles more than r²SCAN's do, so it probably exaggerates differences between layers. The slab's free faces can set its gap. The melt's height is fixed by an assumed volume for each oxide, which the added thickness mostly repeats.", "note": "This is one small glass. Its step scatters from glass to glass by 0.6 to 1.2 V, depending on the layer, so only the mean of many is a prediction. A state's shares are as the DFT code divides it among the atoms, and another division would give other shares.", "zero_of_the_shifts": "The blank only adds HfO₂ to HfO₂, which should shift nothing, yet its vacuum step lies 0.26 ± 0.05 V from that of the stack with no layer, for an unknown cause. So the zero of these shifts is unsure by about that much, and those from the blank were mostly more negative than the measured ones.", "threshold_shift_of_all_cells_V": {"mean": -0.678, "standard_error": 0.085, "cells": 128, "mean_from_the_stack_with_no_layer": -0.414}, "r2SCAN": {"vacuum_step_hafnia_less_silica_eV": -1.89, "slab_gap_eV": 3.781, "highest_filled_state_shares": {"O": 0.92, "Si": 0.04, "Hf": 0.0, "Li": 0.03, "Mg": 0.0}, "lowest_empty_state_shares": {"O": 0.39, "Si": 0.0, "Hf": 0.6, "Li": 0.0, "Mg": 0.0}, "threshold_shift_V": 0.974, "largest_force_left_eV_per_angstrom": 0.095, "dopants": {"Li": {"effective_coordination_number": 2.65, "oxygen_bond_angstrom": 1.932, "share_of_its_oxygens_on_Si": 1.0, "share_of_its_oxygens_on_Hf": 0.12}, "Mg": {"effective_coordination_number": 3.9, "oxygen_bond_angstrom": 1.959, "share_of_its_oxygens_on_Si": 0.54, "share_of_its_oxygens_on_Hf": 0.62}}, "Si_O_Si_bridges": 39, "oxygens_on_one_Si": 18, "O_O_bonds": 0}, "structure_from_the_learned_potentials": {"cell_angstrom": [10.5, 10.5, 28.0], "elements": "O O O O O O O O O O Si O O Si O Si O Si Si Si O O Si O Si Si O O O O O O O O O Si Si Si Si O O O O Si Si Si Si O O O O O O Si O Si Si Si O Si Si O O O Si O O O O O O O O O Hf O O Hf O O O O Hf Hf O Hf Hf O O O O O O O Hf Hf Hf O O O Hf O O O O Hf O O O O O Hf Hf O O O O Hf O O O Hf Hf O O Hf Hf O O O Hf O Hf O O Hf Hf O Hf O Hf O O O Li O Mg O Mg O Li O Mg Mg O Li Li O", "tags": "11111101011001100110110011000111111010000000110010101101010001010100000021221212222211112112111112211221111222121222221121212211222221111121221111111111111111", "positions_angstrom": [[2.705, 6.651, 15.486], [6.97, 4.571, 15.938], [8.725, 9.984, 10.514], [0.85, 0.009, 10.655], [9.914, 3.928, 10.521], [2.67, 6.069, 12.912], [4.453, 9.65, 6.89], [8.708, 1.256, 12.563], [8.537, 1.467, 6.441], [9.266, 6.434, 11.249], [1.741, 6.508, 14.188], [7.376, 3.233, 5.128], [0.946, 4.693, 7.13], [3.465, 0.181, 13.611], [5.585, 0.167, 10.694], [6.876, 3.673, 9.052], [5.668, 2.308, 6.653], [6.505, 3.453, 14.802], [1.016, 3.594, 10.51], [7.638, 4.477, 6.169], [7.544, 4.653, 10.144], [6.963, 2.12, 9.576], [7.037, 1.801, 5.914], [3.736, 7.984, 8.949], [3.881, 3.052, 13.302], [10.122, 10.191, 9.698], [4.227, 7.091, 6.542], [0.634, 2.072, 6.722], [2.06, 8.692, 7.023], [9.683, 9.363, 12.857], [4.111, 1.513, 12.905], [4.177, 6.062, 10.653], [7.655, 3.766, 13.679], [3.884, 3.93, 11.957], [1.433, 2.533, 11.574], [10.15, 5.696, 7.154], [10.031, 6.159, 18.04], [1.544, 3.213, 7.459], [5.978, 0.838, 9.3], [6.539, 0.26, 5.536], [0.088, 8.867, 8.856], [5.784, 6.479, 8.519], [7.687, 3.846, 7.667], [4.573, 2.698, 7.779], [5.652, 9.446, 11.766], [4.891, 7.155, 9.745], [0.469, 8.68, 7.274], [9.09, 5.178, 6.029], [5.642, 8.113, 10.816], [5.279, 3.87, 8.694], [4.428, 9.524, 12.854], [10.352, 9.984, 6.498], [5.025, 3.661, 14.269], [8.532, 10.215, 12.122], [9.738, 0.863, 8.628], [3.111, 5.29, 11.567], [5.798, 6.813, 6.912], [9.088, 5.326, 10.166], [4.536, 1.378, 8.735], [9.944, 0.983, 7.028], [3.575, 8.362, 7.36], [7.073, 9.573, 12.524], [6.461, 5.6, 6.082], [1.923, 10.402, 13.232], [6.073, 9.755, 6.753], [2.539, 3.169, 14.168], [9.519, 5.755, 8.647], [6.605, 8.215, 6.601], [3.15, 3.108, 7.118], [6.627, 10.364, 8.169], [1.504, 2.949, 9.047], [10.481, 7.232, 6.757], [4.846, 1.112, 21.054], [8.959, 7.286, 18.351], [1.344, 7.833, 22.444], [1.341, 9.087, 20.861], [6.622, 2.485, 18.826], [6.593, 5.249, 21.344], [0.91, 7.802, 13.753], [1.346, 6.362, 21.056], [6.592, 3.874, 22.814], [8.34, 9.089, 20.861], [10.093, 5.25, 21.344], [4.846, 2.582, 22.446], [4.996, 10.294, 17.248], [3.232, 0.919, 17.158], [10.066, 0.836, 17.311], [10.163, 5.047, 19.245], [8.343, 6.364, 21.054], [9.89, 3.143, 14.831], [6.546, 10.258, 19.293], [1.347, 3.836, 20.864], [6.763, 4.952, 19.105], [6.392, 7.843, 18.161], [2.918, 6.1, 17.377], [1.456, 3.399, 18.804], [1.484, 8.918, 18.711], [3.095, 1.434, 22.871], [3.093, 3.875, 22.822], [1.438, 10.058, 17.146], [8.412, 3.566, 18.695], [10.089, 1.435, 22.871], [3.096, 6.685, 22.872], [6.799, 1.894, 15.263], [9.995, 0.45, 15.394], [8.835, 4.981, 14.945], [3.289, 7.812, 18.383], [6.593, 9.125, 22.819], [8.344, 1.117, 21.045], [4.844, 6.364, 21.052], [4.705, 5.231, 17.352], [10.091, 10.499, 21.345], [4.84, 3.667, 18.669], [6.592, 6.683, 22.871], [10.094, 6.685, 22.87], [4.85, 9.088, 20.859], [4.841, 3.837, 20.863], [3.093, 10.499, 21.344], [3.004, 4.952, 19.242], [1.549, 4.595, 17.141], [1.343, 1.112, 21.061], [4.902, 9.025, 18.756], [4.845, 7.833, 22.444], [10.094, 9.952, 19.044], [3.094, 9.126, 22.813], [8.344, 2.583, 22.44], [6.594, 1.233, 17.225], [4.79, 2.345, 17.057], [8.344, 3.841, 20.858], [6.598, 1.432, 22.868], [8.343, 7.834, 22.445], [10.092, 3.877, 22.815], [6.596, 10.497, 21.343], [10.176, 2.417, 18.97], [1.357, 2.092, 16.948], [1.167, 3.529, 15.422], [8.096, 8.995, 18.732], [1.799, 5.021, 10.656], [1.344, 2.585, 22.448], [3.08, 10.228, 19.155], [3.094, 5.247, 21.348], [10.089, 9.126, 22.816], [8.151, 10.253, 17.226], [9.251, 5.13, 17.022], [8.317, 2.992, 11.888], [0.609, 5.365, 14.596], [0.485, 9.642, 14.369], [0.914, 7.028, 17.892], [8.696, 1.646, 14.485], [3.464, 0.42, 15.222], [2.182, 1.297, 10.324], [3.14, 2.375, 18.864], [6.536, 5.987, 17.423], [9.524, 7.417, 12.855], [8.502, 2.244, 17.168], [0.639, 1.086, 12.245], [1.296, 9.186, 11.935], [8.564, 6.708, 14.318]]}, "structure_after_r2SCAN": {"cell_angstrom": [10.5, 10.5, 28.0], "elements": "O O O O O O O O O O Si O O Si O Si O Si Si Si O O Si O Si Si O O O O O O O O O Si Si Si Si O O O O Si Si Si Si O O O O O O Si O Si Si Si O Si Si O O O Si O O O O O O O O O Hf O O Hf O O O O Hf Hf O Hf Hf O O O O O O O Hf Hf Hf O O O Hf O O O O Hf O O O O O Hf Hf O O O O Hf O O O Hf Hf O O Hf Hf O O O Hf O Hf O O Hf Hf O Hf O Hf O O O Li O Mg O Mg O Li O Mg Mg O Li Li O", "tags": "11111101011001100110110011000111111010000000110010101101010001010100000021221212222211112112111112211221111222121222221121212211222221111121221111111111111111", "positions_angstrom": [[2.977, 6.302, 15.511], [7.339, 4.056, 15.879], [8.777, 9.858, 10.469], [0.88, 0.033, 10.603], [9.94, 3.868, 10.5], [2.903, 5.826, 12.96], [4.453, 9.65, 6.89], [9.02, 0.968, 12.551], [8.537, 1.467, 6.441], [9.342, 6.333, 11.276], [1.971, 6.171, 14.245], [7.376, 3.233, 5.128], [0.946, 4.693, 7.13], [3.62, -0.044, 13.461], [5.702, 0.106, 10.691], [6.876, 3.673, 9.052], [5.668, 2.308, 6.653], [6.856, 3.037, 14.666], [1.046, 3.553, 10.523], [7.638, 4.477, 6.169], [7.557, 4.653, 10.13], [6.963, 2.119, 9.572], [7.037, 1.801, 5.914], [3.736, 7.984, 8.949], [4.149, 2.845, 13.158], [10.145, 10.192, 9.667], [4.227, 7.091, 6.542], [0.634, 2.072, 6.722], [2.06, 8.692, 7.023], [9.878, 9.044, 12.747], [4.192, 1.302, 12.719], [4.214, 6.035, 10.644], [7.991, 3.428, 13.562], [4.065, 3.772, 11.842], [1.453, 2.49, 11.596], [10.15, 5.696, 7.154], [10.398, 5.577, 17.932], [1.544, 3.213, 7.459], [5.978, 0.838, 9.3], [6.539, 0.26, 5.536], [0.088, 8.867, 8.856], [5.784, 6.479, 8.519], [7.687, 3.846, 7.667], [4.573, 2.698, 7.779], [5.822, 9.336, 11.697], [4.902, 7.133, 9.724], [0.469, 8.68, 7.274], [9.09, 5.178, 6.029], [5.774, 8.044, 10.724], [5.279, 3.87, 8.694], [4.606, 9.32, 12.778], [10.352, 9.984, 6.498], [5.413, 3.286, 14.058], [8.718, 9.958, 12.083], [9.738, 0.863, 8.628], [3.249, 5.144, 11.547], [5.798, 6.813, 6.912], [9.106, 5.272, 10.156], [4.536, 1.378, 8.735], [9.944, 0.983, 7.028], [3.575, 8.362, 7.36], [7.229, 9.416, 12.498], [6.461, 5.6, 6.082], [2.084, 10.158, 13.075], [6.073, 9.755, 6.753], [2.918, 3.021, 14.161], [9.519, 5.755, 8.647], [6.605, 8.215, 6.601], [3.15, 3.108, 7.118], [6.627, 10.364, 8.169], [1.504, 2.949, 9.047], [10.481, 7.232, 6.757], [5.246, 0.474, 20.941], [9.238, 6.638, 18.172], [1.744, 7.195, 22.33], [1.741, 8.448, 20.747], [7.005, 1.898, 18.673], [6.992, 4.61, 21.23], [1.07, 7.436, 13.87], [1.746, 5.723, 20.943], [6.992, 3.235, 22.7], [8.74, 8.45, 20.748], [10.493, 4.612, 21.23], [5.245, 1.943, 22.332], [5.337, 9.779, 17.1], [3.581, 0.423, 17.041], [10.434, 0.284, 17.241], [10.546, 4.47, 19.142], [8.743, 5.726, 20.94], [10.252, 2.712, 14.616], [6.933, 9.659, 19.182], [1.746, 3.197, 20.75], [7.139, 4.363, 18.995], [6.738, 7.307, 18.026], [3.305, 5.571, 17.312], [1.828, 2.838, 18.682], [1.877, 8.369, 18.602], [3.495, 0.795, 22.758], [3.493, 3.236, 22.709], [1.811, 9.557, 17.065], [8.787, 2.99, 18.554], [10.488, 0.797, 22.758], [3.495, 6.047, 22.758], [7.126, 1.461, 15.107], [10.335, 0.028, 15.323], [9.188, 4.554, 14.856], [3.667, 7.261, 18.321], [6.993, 8.487, 22.706], [8.744, 0.478, 20.932], [5.243, 5.725, 20.939], [5.083, 4.704, 17.251], [10.491, 9.861, 21.231], [5.228, 3.114, 18.54], [6.992, 6.044, 22.757], [10.493, 6.046, 22.756], [5.249, 8.45, 20.745], [5.24, 3.198, 20.749], [3.493, 9.861, 21.23], [3.402, 4.358, 19.141], [1.916, 4.098, 17.074], [1.742, 0.473, 20.947], [5.278, 8.503, 18.624], [5.245, 7.194, 22.33], [10.469, 9.336, 18.943], [3.494, 8.488, 22.699], [8.743, 1.945, 22.326], [6.956, 0.706, 17.04], [5.169, 1.837, 16.926], [8.743, 3.202, 20.744], [6.998, 0.794, 22.755], [8.742, 7.195, 22.331], [10.492, 3.238, 22.702], [6.996, 9.858, 21.23], [10.537, 1.832, 18.852], [1.697, 1.605, 16.841], [1.466, 3.081, 15.352], [8.47, 8.403, 18.595], [1.875, 4.944, 10.709], [1.743, 1.946, 22.334], [3.47, 9.667, 19.062], [3.494, 4.608, 21.235], [10.488, 8.488, 22.703], [8.529, 9.7, 17.124], [9.69, 4.487, 16.917], [8.617, 2.707, 11.846], [0.891, 4.976, 14.633], [0.762, 9.295, 14.228], [1.252, 6.491, 17.862], [9.048, 1.234, 14.471], [3.683, 0.13, 15.074], [2.244, 1.289, 10.334], [3.514, 1.808, 18.729], [6.918, 5.465, 17.329], [9.699, 7.126, 12.944], [8.873, 1.703, 17.002], [0.696, 1.0, 12.244], [1.33, 9.095, 11.675], [8.829, 6.323, 14.421]]}, "run_times": ["melt and quench of 2 cells with the learned potential PET-MAD, 64 runs (158 atoms): 2,810 to 4,881 s each on 4 vCPUs (AMD EPYC, Intel Xeon).", "r²SCAN relaxation, 128 runs (158 atoms): 86 to 916 s each on 16 vCPUs (AMD EPYC, Intel Xeon).", "HSE06 single point, 4 runs (158 atoms): 367 to 1,049 s each on 16 vCPUs (AMD EPYC, Intel Xeon)."]}